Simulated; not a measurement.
{"formula": "CsCd3Br7", "space_group": "C2/m", "property": "relaxed structure and formation energy", "method": {"name": "r²SCAN+rVV10", "program": "dft"}, "notes": ["The hull is built from a list of measured and predicted phases of these elements, in the same method. Most of those were relaxed by a learned potential and then loosely by DFT, which in a few left the potential's cell as it was.", "A label such as Cd1 counts that element's sites, in the structure's order.", "The formation energy is relative to bcc Cs, hcp Cd and solid Br₂.", "Our list of phases has no other structure of this formula, so none was compared.", "The gap of a halide in r²SCAN+rVV10 is typically 25 to 35% too narrow, by our tests."], "structure": {"cell": {"a": 9.84, "b": 9.865, "c": 6.961, "beta": 82.59}, "sites": [["Cs", "2a", 0, 0, 0], ["Cd", "2b", 0, 0.5, 0], ["Cd", "4h", 0, 0.2898, 0.5], ["Br", "2c", 0, 0, 0.5], ["Br", "4i", 0.3454, 0, 0.6992], ["Br", "8j", 0.157, 0.3035, 0.784]], "relaxed_in": "r²SCAN+rVV10", "before_relaxation": {"source": "a calculated one from the Alexandria database", "space_group": "C2/m", "cell": {"a": 11.623, "b": 9.716, "c": 7.171, "beta": 90.27}, "sites": [["Cs", "2a", 0, 0, 0], ["Cd", "2b", 0, 0.5, 0], ["Cd", "4h", 0, 0.301, 0.5], ["Br", "2c", 0, 0, 0.5], ["Br", "4i", 0.358, 0, 0.6787], ["Br", "8j", 0.1313, 0.3001, 0.8067]]}}, "values": {"formation_energy_eV_per_atom": -1.18, "energy_above_hull_meV_per_atom": 72, "cohesive_energy_eV_per_atom": 2.56, "band_gap_eV": 2.42, "gap_is_direct": true, "least_direct_gap_eV": 2.42, "density_g_per_cm3": 5.1, "volume_Å3_per_atom": 30.46, "magnetic_order": "none", "dimensions_of_bonding": 3, "is_polar": false, "nearest_neighbours_Å": {"Cd–Br": 2.67, "Cs–Br": 3.48}, "neighbours": {"Cs": "12 Br (8 at 3.48 to 3.76 and 4 at 4.33 Å) [distorted CsBr₁₂ icosahedron]", "Cd1": "6 Br (2 at 2.74 and 4 at 2.79 Å) [CdBr₆ octahedron, angles 85 to 95°]", "Cd2": "5 Br (2 at 2.67, 2 at 2.83 and 1 at 2.86 Å)", "Br1": "2 Cd at 2.86 Å (180° apart) and 2 Cs at 3.48 Å", "Br2": "3 Cd (1 at 2.74 and 2 at 2.83 Å) and 1 Cs at 3.76 Å", "Br3": "2 Cd at 2.67 and 2.79 Å (96° apart) and 2 Cs at 3.61 and 4.33 Å"}, "lowest_mixture_of_other_formulas": [{"formula": "CdBr2", "space_group": "P6_3mc", "share_of_atoms": 0.545, "formation_energy_eV_per_atom": -1.048, "structure_is_from": "the Materials Project"}, {"formula": "CsCdBr3", "space_group": "P6_3/mmc", "share_of_atoms": 0.455, "formation_energy_eV_per_atom": -1.498, "structure_is_from": "the Materials Project"}], "energy_above_that_mixture_meV_per_atom": 72}, "notes_on_the_results": {"notes": ["DFT reaches this structure both by itself and after a learned potential has taken the relaxation's first steps. No distortion of lower symmetry was looked for, except any that an order of spins or orbitals brings, so the crystal may be unstable against one.", "Through its 6 Br, Cd1 shares edges with 4 Cd. Through its 5 Br, Cd2 shares edges with 3 Cd, and a corner with 1 Cd (Cd–Br–Cd 180°). That count leaves out Cs.", "The crystal's strongest bonds, judged by their lengths, formed layers before its relaxation, and now form a three-dimensional network. A bond that joins them, Cs–Br, has shortened from 4.77 to 3.76 Å.", "No moments survive from a start with parallel spins.", "The band gap is direct, at Γ. The valence bands are as high at a point near k = (0.18, 0, −0.11), to within 0.01 eV. Here k is in the reciprocal axes of the conventional cell."], "on_the_method": {"known_error": "On compounds with a large volume per atom in our tests, it missed measured formation enthalpies by 0.06 eV per atom and volumes by 1.7% on average. Its competing phases and elements may have used any of our builds. Put on one zero, their energies agreed within 0.13 meV per atom in nine of ten, but about one magnetic run in fifty ended in another state."}}, "run_times": {"relaxation_and_ground_state": ["The learned potential PET-MAD, first guess at the structure, which DFT may not use (11 atoms): 13 s on 4 vCPUs (AMD EPYC).", "r²SCAN+rVV10 single point, 2 runs (11 atoms, spin-polarised): 7 s (24 k-points) and 12 s (30 k-points) on 4 vCPUs (AMD EPYC).", "r²SCAN+rVV10 single point (11 atoms, 128 k-points): 12 s on 16 vCPUs (Intel Xeon).", "r²SCAN+rVV10 relaxation, 2 runs (11 atoms): 3 s (24 k-points, 2 steps) and 5 s (30 k-points, 7 steps) on 16 vCPUs (AMD EPYC).", "r²SCAN+rVV10 relaxation (11 atoms, 16 k-points, 7 steps): 12 s on 4 vCPUs (AMD EPYC).", "r²SCAN+rVV10 single point with band energies (11 atoms, 30 k-points, bands at 75 k-points): 7 s on 16 vCPUs (AMD EPYC).", "r²SCAN+rVV10 single point with band energies, 2 runs (11 atoms, 30 k-points, bands at 15 k-points): 6 s each on 4 vCPUs (AMD EPYC).", "Together these used 11 vCPU-minutes."]}}